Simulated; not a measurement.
{"formula": "Tb3FeGaS7", "space_group": "P6_3", "property": "magnetic ordering temperature, exchange couplings and magnons", "method": {"name": "r²SCAN linear response, with a classical Monte Carlo", "program": "Our DFT code and UppASD 6.0.2"}, "notes": ["These values belong to the calculated collinear order, which may well not be the real one, and another order would have others.", "The spins are turned slightly, with all the electrons free to relax, and the energy is mapped on E = −Σ J e·e over pairs of unit vectors, so a positive J favours parallel spins.", "The Curie–Weiss temperature is much rougher than an ordering temperature, and can have the wrong sign where couplings compete.", "A coupling's neighbours are the number of such pairs that an atom of its first site has, on average.", "With the same couplings, quantum spins S would have mean-field and Curie–Weiss temperatures (S + 1)/S times as large as these classical ones.", "The remaining notes are on the crystal's structure and ground state.", "Tb is calculated as trivalent, with its 4f electrons held in the core, so their moment and levels are left out. Its PAW file is pslibrary's, regenerated with an added f projector that was set by agreement with VASP.", "r²SCAN can choose the wrong magnetic order, or give one to a crystal that really has none."], "caution": "Some of these results are doubtful; see the notes after them.", "values": {"neel_temperature_without_4f_moments_K": null, "mean_field_temperature_without_4f_moments_K": 278, "curie_weiss_temperature_without_4f_moments_K": -283, "model_keeps_the_order": true, "magnon_bandwidth_meV": 37, "mean_spins_with_what_they_induce_μB": {"Fe": 3.9}, "chief_couplings": [{"pair": "Fe–Fe", "distance_Å": 3.07, "neighbours": 2, "spins": "opposed", "J_meV": -36.0}, {"pair": "Fe–Fe", "distance_Å": 6.15, "neighbours": 2, "spins": "parallel", "J_meV": -0.23}, {"pair": "Fe–Fe", "distance_Å": 9.22, "neighbours": 2, "spins": "opposed", "J_meV": -0.22}, {"pair": "Fe–Fe", "distance_Å": 10.12, "neighbours": 12, "spins": "opposed", "J_meV": {"from": -0.05, "to": -0.01}}]}, "structure": {"cell": {"a": 9.642, "c": 6.147}, "sites": [["Tb", "6c", 0.1547, 0.3772, 0], ["Fe", "2a", 0, 0, 0.3263], ["Ga", "2b", "1/3", "2/3", 0.4248], ["S", "2b", "1/3", "2/3", 0.7899], ["S", "6c", 0.0891, 0.5685, 0.2682], ["S", "6c", 0.1022, 0.2375, 0.5858]], "relaxed_in": "r²SCAN", "starting_structure": "a measured one from the Crystallography Open Database"}, "ground_state": {"method": "r²SCAN", "program": "our DFT code", "energy_above_hull_meV_per_atom": 12, "magnetic_order_without_4f_moments": "antiferromagnetic", "kind_of_order_is_decided_in_this_method": false}, "notes_on_the_results": {"notes": ["In this calculation it is an insulator. The 4f spins of Tb are left out, since those electrons are held in the core. So these results are for the other spins alone. In the real crystal the 4f spins couple to those, which can change the order, its temperature and its magnons, most where the other spins' own couplings are weak.", "All of one atom's couplings add up to: Fe +71.9 meV. In such a sum each counts as positive where it favours this order. The model fades them out between 7 and 14 Å, and each sum is of the faded ones, though the chief couplings are given whole. In the model, parallel spins lie 73 meV per spin above this order, with the structure held.", "This order isn't quite stable in the model, but cooling it in UppASD finds nothing that is lower by a thousandth of its energy.", "In a classical Monte Carlo (UppASD) it orders at 7.5 K, against 278 K in mean field. Its couplings of over a twentieth of the strongest join the spins only into chains. The Monte Carlo's figure then rests on what little holds the order together, and on the shape of the sample that was simulated, so it isn't given as a value. Whether and where the real crystal orders would also depend on quantum fluctuations and on the anisotropy, which is left out.", "The magnons are from linear spin-wave theory without anisotropy, and a softer mode lies below the long waves, so no speed is given for them.", "The response is on a k-mesh of 30 points, with a smearing of 0.05 eV.", "For Cr, Mn, Fe and Ni, r²SCAN's couplings are usually too strong (judging by Alaei et al., arXiv:2504.15764). Classical spins order too low, which partly hides that in the temperature.", "The remaining notes are on the crystal's structure and ground state.", "The magnetic order is undecided, since the states that were compared may fill their orbitals differently.", "A distortion to a lower symmetry strains the crystal by up to 0.5% and shifts atoms by up to 0.04 Å, which is averaged out in the structure that is given.", "Without a U, the gap in r²SCAN of a compound with moments on an open d shell can be several times too narrow."]}, "run_times": {"this_property": ["Our DFT code, r²SCAN single point (48 atoms, 18 k-points, spin-polarised, light settings): 63 s on 16 vCPUs (AMD EPYC).", "Our DFT code, r²SCAN single point with exchange couplings (48 atoms, 30 k-points, spin-polarised): 11 min on 60 vCPUs (Intel Xeon).", "UppASD, classical Heisenberg Monte Carlo temperature scan with the model's ground state and spin waves (4 spins and 100 couplings per cell, supercells of some thousands of spins): 3.5 min on 2 vCPUs (AMD EPYC).", "Together these used 12 vCPU-hours."]}}